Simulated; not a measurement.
{"material": "AlN with Sc on 12.5% of the cation sites, stress-free", "wanted": "its permittivity, stiffness and piezoelectric constants", "series": ["AlN with n Sc on cation sites, in a cell of 48 formula units, stress-free: the number n changes"], "method": "Plane-wave PAW DFT in our DFT code, at 0 K, in a neutral periodic cell of 48 formula units, Al42Sc6N48, with a smooth cutoff centred at 570 eV (510 in HSE06). Structures were searched with the learned potential PET-MAD, and relaxed on the forces of r²SCAN+rVV10. The cations are in one fixed quasi-random arrangement. The cell's a and c are relaxed, and it keeps its hexagonal shape. Values in r²SCAN, PBEsol, LDA and HSE06 are each relaxed again in that functional, on its own lattice. Gaps are between the last filled and the first empty level on four k-points that include Γ, after a search for lower electronic states. Optical permittivities and Born charges are by perturbation theory, on k-points that our DFT code refines. The ions' harmonic response, the stiffness and the Berry phases are by finite differences on the k-point (¼, ¼, ¼), and in HSE06 on those four points.", "definitions": "Permittivities are relative and at fixed strain, stiffnesses are at fixed field, and piezoelectric constants are the proper ones. All are those of one domain, with no part from moving walls, hopping defects or a change of phase. Axis 3 is c, from a cation to the anion that it bonds along c, and the tensors are averaged about it. d33f = e33/C33 and e31f = e31 − e33·C13/C33 are a clamped film's, kt² = e33²/(e33² + ε₀·ε33·C33), and the sound speed is the longitudinal one at open circuit. The effective polar frequency is that at which one vibration with all the Born charges' strength would give the ions' part of the permittivity. The shifts are means along axis 3, for a field or a strain along it, and linearity is tested only there. Coordinations are Hoppe's effective ones.", "known_errors": ["Mean errors of r²SCAN+rVV10 against measurements at room temperature, with marks that were set beforehand: undoped wurtzites' stiffness, 5% on 15 values (mark 10%); undoped wurtzites' piezoelectric constants, 17% on 6 values (mark 20%); undoped wurtzites' static permittivity, 8% on 5 values (mark 15%); AlScN's stiffness, 5% on 14 values (mark 10%) and 8% on 6 changes with doping (mark 50%); AlScN's piezoelectric constants e, 10% on 11 values (mark 20%) and 22% on 2 changes with doping (mark 50%); AlScN's piezoelectric constants d, 13% on 7 values (mark 30%); d33 in wurtzite alloys other than AlScN, 57% on 4 values (mark 30%), which misses; their gain in d33, 37% on 6 changes with doping (mark 50%); AlN alloys' coupling, 36% on 7 values (mark 30%) and 65% on 2 changes with doping (mark 50%), which misses; AlN alloys' sound speed, 6% on 5 values (mark 7%) and 20% on 3 changes with doping (mark 50%); AlN alloys' static permittivity, 19% on 8 values (mark 20%); wurtzites' optical permittivity, 12% on 11 values (mark 10%) and 37% on 5 changes with doping (mark 50%), which misses.", "For AlN and its alloys alone, the sizes were off by these amounts: static permittivity −35 to +15% (9 values); constants e −13 to +24% (14 values); constants d −22 to +28% (9 values); coupling −4 to +94% (7 values); stiffness −16 to +14% (19 values); optical permittivity −6 to −3% (3 values).", "Most alloys' measured values are films' or resonators', and laboratories differ by up to about half, so that error may not all be the method's. Strained films, GaN's piezoelectric constants and hosts other than AlN, GaN and ZnO weren't checked against measurements.", "Against denser k-meshes, in three alloys, the semilocal permittivities, stiffnesses and e33 moved by 0.2% at most, and the shears' e by under 2%.", "In 8 polar cells VASP, along our DFT code's patterns of shifts, differed on average by 12.6% in the ions' part of ε33, 1.2% in e33 and 0.3% in C33.", "In 12 nitride alloys, the standard deviation between two or three quasi-random arrangements was 0 to 8% in e33, 1 to 12% in d33f and 0 to 5% in ε33."], "phases": {"wurtzite": {"static_permittivity_33": {"r²SCAN+rVV10": 10.39, "r²SCAN": 10.41, "PBEsol": 11.1, "LDA": 10.85, "HSE06": 10.34}, "static_permittivity_11": {"r²SCAN+rVV10": 8.39, "r²SCAN": 8.42, "PBEsol": 8.92, "LDA": 8.73, "HSE06": 8.31}, "optical_permittivity_33": {"r²SCAN+rVV10": 4.7, "r²SCAN": 4.68, "PBEsol": 5.13, "LDA": 5.04, "HSE06": 4.56}, "optical_permittivity_11": {"r²SCAN+rVV10": 4.49, "r²SCAN": 4.48, "PBEsol": 4.87, "LDA": 4.8, "HSE06": 4.37}, "e33_C_per_m2": {"r²SCAN+rVV10": 1.84, "r²SCAN": 1.78, "PBEsol": 1.92, "LDA": 2.01, "HSE06": 1.86}, "e31_C_per_m2": {"r²SCAN+rVV10": -0.66, "r²SCAN": -0.63, "PBEsol": -0.69, "LDA": -0.72, "HSE06": -0.66}, "e15_C_per_m2": {"r²SCAN+rVV10": -0.3, "r²SCAN": -0.28, "PBEsol": -0.32, "LDA": -0.33, "HSE06": -0.3}, "d33_pm_per_V": {"r²SCAN+rVV10": 8.6, "r²SCAN": 8.2, "PBEsol": 10.2, "LDA": 10.4, "HSE06": 8.8}, "d31_pm_per_V": {"r²SCAN+rVV10": -3.4, "r²SCAN": -3.2, "PBEsol": -4.0, "LDA": -4.1, "HSE06": -3.4}, "d15_pm_per_V": {"r²SCAN+rVV10": -2.6, "r²SCAN": -2.5, "PBEsol": -3.1, "LDA": -3.1, "HSE06": -2.6}, "d33f_pm_per_V": {"r²SCAN+rVV10": 5.96, "r²SCAN": 5.75, "PBEsol": 6.8, "LDA": 6.86, "HSE06": 6.09}, "e31f_C_per_m2": {"r²SCAN+rVV10": -1.39, "r²SCAN": -1.32, "PBEsol": -1.51, "LDA": -1.6, "HSE06": -1.41}, "thickness_coupling_kt2_percent": {"r²SCAN+rVV10": 10.7, "r²SCAN": 10.0, "PBEsol": 11.7, "LDA": 12.5, "HSE06": 11.0}, "C33_GPa": {"r²SCAN+rVV10": 308, "r²SCAN": 309, "PBEsol": 282, "LDA": 293, "HSE06": 306}, "C11_GPa": {"r²SCAN+rVV10": 365, "r²SCAN": 364, "PBEsol": 340, "LDA": 356, "HSE06": 365}, "C12_GPa": {"r²SCAN+rVV10": 145, "r²SCAN": 142, "PBEsol": 141, "LDA": 149, "HSE06": 145}, "C13_GPa": {"r²SCAN+rVV10": 122, "r²SCAN": 119, "PBEsol": 120, "LDA": 128, "HSE06": 123}, "C44_GPa": {"r²SCAN+rVV10": 113, "r²SCAN": 113, "PBEsol": 103, "LDA": 107, "HSE06": 114}, "sound_speed_along_c_km_per_s": {"r²SCAN+rVV10": 10.19, "r²SCAN": 10.19, "PBEsol": 9.83, "LDA": 9.94, "HSE06": 10.16}, "gap_eV": {"r²SCAN+rVV10": 4.56, "r²SCAN": 4.59, "PBEsol": 3.97, "LDA": 4.01, "HSE06": 5.41}, "lattice_constants_A": {"r²SCAN+rVV10": [3.16, 4.995], "r²SCAN": [3.164, 5.004], "PBEsol": [3.168, 4.999], "LDA": [3.143, 4.956], "HSE06": [3.162, 4.991]}, "what_explains_them_in_r²SCAN+rVV10": {"c_over_a": 1.581, "mean_u": 0.3853, "least_and_most_buckling_of_a_column_A": [0.48, 0.62], "volume_per_cation_site_A3": 21.6, "density_g_per_cm3": 3.324, "by_element": {"Al": {"coordination": 4.0, "bond_A": 1.897, "bader_charge_e": 2.5, "born_charge_11_33_e": [2.57, 2.72], "shift_against_N_pm_per_MV_per_cm": 0.22, "shift_against_N_pm_per_percent_of_strain": 0.92}, "Sc": {"coordination": 4.0, "bond_A": 2.056, "bader_charge_e": 1.88, "born_charge_11_33_e": [2.95, 3.17], "shift_against_N_pm_per_MV_per_cm": 0.36, "shift_against_N_pm_per_percent_of_strain": 2.44}, "N": {"coordination": 3.9, "bond_A": 1.909, "bader_charge_e": -2.42, "born_charge_11_33_e": [-2.61, -2.78]}}, "largest_shear_stress_that_the_held_shape_leaves_GPa": 0.4, "effective_polar_frequency_11_33_per_cm": [652, 573], "ions'_part_of_the_permittivity_33": {"linear": 5.69, "between fields of ±1 MV/cm": 5.68}, "with_the_ions_clamped": {"e33_C_per_m2": -0.48, "C33_GPa": 428}, "ions'_part_of_e33_C_per_m2": {"linear": 2.32, "between strains of ±0.5%": 2.32}}}}, "changes": {"from": "AlN, stress-free", "the wurtzite phase's static permittivity along c": {"r²SCAN+rVV10": 1.24, "r²SCAN": 1.24, "PBEsol": 1.31, "LDA": 1.32, "HSE06": 1.19, "methods_agree_on_the_sign": "yes"}, "the wurtzite phase's e33, in C/m²": {"r²SCAN+rVV10": 0.33, "r²SCAN": 0.32, "PBEsol": 0.33, "LDA": 0.37, "HSE06": 0.33, "methods_agree_on_the_sign": "yes"}, "the wurtzite phase's d33 with its plane clamped, in pm/V": {"r²SCAN+rVV10": 2.04, "r²SCAN": 1.94, "PBEsol": 2.32, "LDA": 2.43, "HSE06": 2.07, "methods_agree_on_the_sign": "yes"}, "the wurtzite phase's thickness coupling kt², in %": {"r²SCAN+rVV10": 3.9, "r²SCAN": 3.6, "PBEsol": 4.1, "LDA": 4.6, "HSE06": 3.9, "methods_agree_on_the_sign": "yes"}, "the wurtzite phase's C33, in GPa": {"r²SCAN+rVV10": -76, "r²SCAN": -75, "PBEsol": -72, "LDA": -78, "HSE06": -75, "methods_agree_on_the_sign": "yes"}}, "r²SCAN+rVV10_structure_of_the_wurtzite_phase": {"cell_A": [[9.48, 0.0, 0.0], [0.0, 10.947, 0.0], [0.0, 0.0, 9.991]], "fractional_positions": {"Al": "0.9995 0.0009 0.0005; 0.1653 0.2494 0.9996; 0.0010 0.1629 0.2505; 0.1627 0.4153 0.2482; 0.9953 0.9999 0.5012; 0.1607 0.2504 0.5006; 0.9985 0.1664 0.7507; 0.1628 0.4130 0.7525; 0.0031 0.5026 0.9970; 0.1651 0.7505 0.0037; 0.0050 0.6697 0.2505; 0.1632 0.9174 0.2478; 0.9962 0.4995 0.5051; 0.1584 0.7544 0.4986; 0.9974 0.6681 0.7503; 0.1611 0.9191 0.7537; 0.3325 0.0003 0.0018; 0.4999 0.2473 0.0032; 0.3306 0.1706 0.2483; 0.5029 0.4103 0.2512; 0.5046 0.2453 0.4978; 0.3308 0.1624 0.7527; 0.3325 0.4991 0.0097; 0.4974 0.7525 0.0004; 0.3306 0.6740 0.2509; 0.5004 0.9196 0.2482; 0.5074 0.7543 0.5022; 0.5034 0.9200 0.7531; 0.6677 0.9995 0.0003; 0.8333 0.2456 0.9981; 0.6672 0.1607 0.2500; 0.6723 0.9985 0.5009; 0.8328 0.2483 0.5035; 0.6680 0.1619 0.7507; 0.8368 0.4166 0.7529; 0.6652 0.4989 0.9978; 0.8381 0.7530 0.9987; 0.8372 0.9190 0.2501; 0.6738 0.5006 0.5061; 0.8348 0.7505 0.5032; 0.6728 0.6714 0.7530; 0.8349 0.9175 0.7508", "Sc": "0.3325 0.0003 0.4935; 0.5002 0.4109 0.7453; 0.3304 0.4986 0.4808; 0.3299 0.6699 0.7447; 0.8374 0.4125 0.2457; 0.6665 0.6704 0.2437", "N": "0.0013 0.0010 0.1898; 0.1636 0.2503 0.1894; 0.9974 0.1645 0.4424; 0.1459 0.4098 0.4355; 0.9980 0.0026 0.6923; 0.1648 0.2474 0.6928; 0.0006 0.1660 0.9403; 0.1681 0.4159 0.9440; 0.0127 0.5093 0.1843; 0.1667 0.7529 0.1929; 0.9979 0.6639 0.4421; 0.1504 0.9145 0.4357; 0.0008 0.5004 0.6965; 0.1504 0.7595 0.6872; 0.0013 0.6680 0.9396; 0.1656 0.9165 0.9451; 0.3314 0.0030 0.1969; 0.5008 0.2453 0.1931; 0.3308 0.1822 0.4368; 0.5189 0.4094 0.4436; 0.3309 0.9963 0.7024; 0.4997 0.2309 0.6868; 0.3324 0.1666 0.9442; 0.4967 0.4147 0.9532; 0.3340 0.4997 0.2079; 0.4866 0.7593 0.1876; 0.3333 0.6855 0.4440; 0.5156 0.9141 0.4366; 0.3200 0.4929 0.6859; 0.5140 0.7580 0.6918; 0.3318 0.6648 0.9539; 0.5000 0.9184 0.9436; 0.6678 0.9968 0.1900; 0.8337 0.2334 0.1867; 0.6701 0.1628 0.4409; 0.8340 0.4146 0.4539; 0.6703 0.9989 0.6921; 0.8319 0.2498 0.6952; 0.6654 0.1655 0.9412; 0.8349 0.4152 0.9464; 0.6569 0.4935 0.1844; 0.8490 0.7578 0.1870; 0.6694 0.6653 0.4515; 0.8342 0.9151 0.4417; 0.6795 0.5075 0.6962; 0.8357 0.7529 0.6941; 0.6677 0.6688 0.9476; 0.8340 0.9184 0.9409"}}, "run_times": ["one phase's search with PET-MAD, and its r²SCAN+rVV10 relaxations in our DFT code (96 atoms): 134 s on 4 vCPUs (AMD EPYC).", "one phase's search with PET-MAD, and its r²SCAN+rVV10 relaxations in our DFT code (96 atoms): 108 s on 8 vCPUs (AMD EPYC).", "r²SCAN+rVV10 relaxations and responses to fields and strains, for 1 phase, in our DFT code (96 atoms): 741 s on 8 vCPUs (AMD EPYC).", "the phases relaxed again in r²SCAN, in our DFT code, with steps from PET-MAD (96 atoms): 50 s on 4 vCPUs (AMD EPYC).", "r²SCAN relaxations and responses to fields and strains, for 1 phase, in our DFT code (96 atoms): 477 s on 8 vCPUs (AMD EPYC).", "the phases relaxed again in PBEsol, in our DFT code, with steps from PET-MAD (96 atoms): 29 s on 4 vCPUs (AMD EPYC).", "PBEsol relaxations and responses to fields and strains, for 1 phase, in our DFT code (96 atoms): 293 s on 8 vCPUs (AMD EPYC).", "the phases relaxed again in LDA, in our DFT code, with steps from PET-MAD (96 atoms): 36 s on 4 vCPUs (AMD EPYC).", "LDA relaxations and responses to fields and strains, for 1 phase, in our DFT code (96 atoms): 265 s on 8 vCPUs (AMD EPYC).", "HSE06 relaxations and responses to fields and strains, for 1 phase, in our DFT code (96 atoms): 105 s on one H200."]}